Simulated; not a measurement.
{"material": "amorphous Ga₂₈Sb₂₇Te₃₉Se₆", "nominal_atomic_percent": {"Ga": 28.0, "Sb": 27.0, "Se": 6.0, "Te": 39.0}, "how_its_cells_were_made": "A learned potential (a NEP) cooled 6 melts of about 100 atoms (starting temperature 1200 K) at 0.7 K/ps, under 0.3 GPa, and another, PET-MAD, annealed them. VASP, in r²SCAN+rVV10 without spin, then relaxed each glass's atoms and volume at 0 K. The melts were cooled under a load, which was chosen to bring six trial glasses near their measured densities. So fast a quench leaves more disorder than a real glass has, and the composition may really crystallise or unmix.", "cell": "Number 3 of 6. One cell's values scatter about the glass's.", "atoms_in_the_cell": {"Ga": 27, "Sb": 27, "Se": 6, "Te": 38}, "structure": {"method": "A learned potential's quench, last relaxed in r²SCAN+rVV10 by our DFT code.", "cubic_cell_side_angstrom": 14.533, "positions_angstrom": {"Ga": [[3.98, 1.92, 8.68], [1.45, 6.81, 7.16], [6.38, 10.73, 10.41], [8.28, 2.19, 13.59], [2.2, 5.09, 9.8], [13.32, 11.89, 12.26], [5.65, 10.67, 3.98], [14.12, 6.0, 12.59], [14.21, 12.92, 0.57], [14.25, 2.16, 14.1], [0.58, 0.06, 10.91], [8.29, 8.37, 13.37], [12.01, 3.35, 4.78], [2.59, 7.64, 3.17], [11.27, 12.08, 6.32], [7.65, 13.59, 12.08], [5.78, 11.04, 14.41], [9.86, 5.68, 14.52], [10.78, 6.76, 10.8], [0.41, 5.32, 1.9], [6.53, 0.73, 4.92], [8.02, 7.36, 9.37], [3.48, 5.79, 13.15], [14.41, 9.5, 0.85], [0.42, 0.95, 3.08], [0.94, 9.65, 9.29], [9.1, 5.18, 3.52]], "Sb": [[0.45, 10.9, 4.15], [6.67, 5.97, 2.75], [12.68, 12.05, 8.59], [2.31, 2.6, 0.04], [11.24, 14.43, 9.26], [8.55, 8.73, 6.06], [13.4, 9.61, 10.95], [4.64, 13.71, 6.05], [11.48, 13.93, 12.11], [9.9, 9.94, 2.54], [8.79, 12.33, 3.78], [8.7, 3.1, 7.74], [7.32, 14.29, 2.35], [4.19, 1.49, 12.69], [8.93, 0.75, 6.08], [0.48, 8.44, 13.05], [5.44, 4.05, 12.38], [3.34, 8.42, 12.59], [4.97, 10.21, 8.16], [9.05, 5.67, 6.14], [11.5, 3.32, 8.46], [6.72, 11.55, 6.27], [3.4, 3.38, 4.45], [10.98, 14.02, 4.5], [9.12, 12.91, 7.87], [0.51, 13.65, 8.46], [7.4, 8.69, 3.41]], "Se": [[1.54, 4.63, 12.1], [1.33, 11.41, 1.65], [2.44, 1.64, 10.61], [12.95, 5.85, 10.55], [10.25, 3.54, 13.53], [10.61, 7.64, 13.09]], "Te": [[5.2, 12.42, 12.22], [6.53, 8.25, 11.42], [14.39, 7.77, 2.97], [5.75, 0.05, 8.48], [6.15, 3.31, 4.99], [10.26, 8.61, 9.01], [0.6, 4.45, 7.89], [0.05, 3.56, 3.92], [7.73, 1.46, 11.08], [4.71, 4.36, 9.31], [10.13, 2.82, 3.07], [6.26, 7.6, 7.42], [12.99, 0.59, 1.33], [13.15, 1.69, 11.73], [8.87, 11.64, 10.76], [12.33, 11.06, 0.26], [0.17, 13.59, 4.94], [8.78, 5.08, 10.37], [11.85, 5.5, 6.41], [7.27, 6.22, 14.53], [3.22, 9.79, 4.7], [5.14, 12.51, 2.04], [12.64, 1.52, 6.59], [10.82, 6.69, 2.23], [6.15, 2.72, 0.5], [9.01, 14.23, 14.41], [2.48, 11.8, 9.35], [1.2, 12.95, 12.93], [2.52, 1.62, 6.49], [11.52, 9.78, 4.99], [2.79, 7.67, 9.41], [3.0, 5.56, 1.38], [13.2, 4.6, 0.12], [3.33, 6.18, 5.35], [8.35, 10.68, 14.44], [14.43, 8.91, 6.94], [2.77, 0.71, 2.05], [4.35, 9.02, 0.61]]}}, "density": {"method": "The volume that VASP's r²SCAN+rVV10 gave after the learned potential's quench.", "known_error": "It was about 4% under the measured density in 32 chalcogenide glasses and films.", "g_per_cm3": 5.68}, "thermal_conductivity": {"method": "Calculated by the harmonic theory of Allen and Feldman, in r²SCAN+rVV10 without spin, by our plane-wave PAW DFT code. That relaxed the cell's atoms again at its volume, to 0.003 eV/Å, and found its force constants by perturbation theory, at 420 eV and Γ. They were interpolated to 4×4×4 wavevectors. The long-ranged forces of the Born charges are left out in this cell, where the filled and empty levels at that k-point, which may be a defect's, lie within 0.5 eV, and the levels there are smeared by 0.05 eV. A mode's diffusivity sums its couplings to the others by the heat flux, and we gave that sum's delta function a Gaussian's standard deviation of 0.35 meV, which is four spacings of the lower half of the modes. The modes have Bose–Einstein statistics, and the structure is frozen at every temperature. Anharmonicity, the long free paths of sound waves, any electrons' heat and a film's interfaces are left out.", "known_error": "It usually reads low, and it failed its check on changes. For about 35 chalcogenide glasses and films at room temperature, it gave a median of about 0.75 of the measured value, and 0.6 to 1.15 for eight in ten. Most bulk selenides read about 0.7, as did Ge₂Sb₂Te₅, the best-measured film, while one laboratory's films and two Te-rich glasses mostly read high. It followed the changes among bulk Ge–Ga–Se glasses, but among like tellurides it did worse than assuming none. Other temperatures are unchecked, and many such glasses soften or crystallise below 600 K.", "at_300_k_w_per_m_k": 0.156, "along_x_y_and_z_at_300_k_w_per_m_k": [0.126, 0.185, 0.158], "by_temperature_w_per_m_k": {"100 K": 0.145, "150 K": 0.151, "200 K": 0.154, "250 K": 0.155, "300 K": 0.156, "400 K": 0.157, "500 K": 0.157, "600 K": 0.157}}, "run_times": ["r²SCAN+rVV10 relaxation, perturbation theory and Allen–Feldman sums in our DFT code (98 atoms): 3,587 s on 16 vCPUs (AMD EPYC)."]}